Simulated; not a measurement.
{"material": "amorphous SiO₂/largely crystalline HfO₂ with an oxide layer of 75% Ta and 25% Ca", "family": "dipole layers between amorphous silica and largely crystalline hafnia", "design": {"dopant": "Ca", "codopant": "Ta", "share": 75}, "added_cations_1e14_per_cm2": {"Ca": 1.81, "Ta": 5.44}, "method": "Learned potentials made this structure. NEP89 quenched the two films, and PET-MAD relaxed them, and then, with every mass set to 25 u, melted the middle of the stack at 5000 K, held it at 3200 K for 4.5 ps, cooled it to 1400 K in 9 ps and then to 100 K, and relaxed it. r²SCAN at 500 eV (PAW, Γ point, dipole correction) then relaxed it for up to 12 steps, towards 0.12 eV/Å. Atoms tagged 0 stayed where the potentials put them, and those tagged 2 moved as one body. The undoped stacks' and crystalline oxides' values were calculated beforehand in the DFT code, with the same PAW files. A threshold shift is the vacuum step of a blank, which is the same stack with a layer of HfO₂, less this stack's.", "check_against_measurements": "This method missed its check: for six elements, differences between mean shifts were 0.32 V off, where 0.25 was allowed and predicting no change gives 0.44. That supports a large change's direction, and not its size. The other quantities are unchecked. No measured shift was compared for Ca.", "limits": "There is no silicon channel, gate metal or fixed charge, and the layer was put at the interface by hand. The potentials have no explicit long-range electrostatics. PET-MAD's energies favour large dipoles more than r²SCAN's do, so it probably exaggerates differences between layers. The slab's free faces can set its gap. The melt's height is fixed by an assumed volume for each oxide, which the added thickness mostly repeats.", "note": "This is one small glass. Its step scatters from glass to glass by 0.6 to 1.2 V, depending on the layer, so only the mean of many is a prediction. A state's shares are as the DFT code divides it among the atoms, and another division would give other shares.", "zero_of_the_shifts": "The blank only adds HfO₂ to HfO₂, which should shift nothing, yet its vacuum step lies 0.26 ± 0.05 V from that of the stack with no layer, for an unknown cause. So the zero of these shifts is unsure by about that much, and those from the blank were mostly more negative than the measured ones.", "threshold_shift_of_all_cells_V": {"mean": -0.268, "standard_error": 0.07, "cells": 128, "mean_from_the_stack_with_no_layer": -0.003}, "r2SCAN": {"vacuum_step_hafnia_less_silica_eV": -0.107, "slab_gap_eV": 3.684, "highest_filled_state_shares": {"O": 0.96, "Si": 0.0, "Hf": 0.04, "Ca": 0.0, "Ta": 0.0}, "lowest_empty_state_shares": {"O": 0.33, "Si": 0.0, "Hf": 0.06, "Ca": 0.01, "Ta": 0.6}, "threshold_shift_V": -1.553, "largest_force_left_eV_per_angstrom": 0.118, "dopants": {"Ca": {"effective_coordination_number": 4.46, "oxygen_bond_angstrom": 2.343, "share_of_its_oxygens_on_Si": 0.44, "share_of_its_oxygens_on_Hf": 0.44}, "Ta": {"effective_coordination_number": 4.76, "oxygen_bond_angstrom": 1.928, "share_of_its_oxygens_on_Si": 0.0, "share_of_its_oxygens_on_Hf": 0.77}}, "Si_O_Si_bridges": 45, "oxygens_on_one_Si": 6, "O_O_bonds": 0}, "structure_from_the_learned_potentials": {"cell_angstrom": [10.5, 10.5, 30.0], "elements": "O O O O O O Si O O O O Si O Si O O O O O O Si Si O O O Si O O Si Si O O Si O O O Si Si O O O Si O Si O Si O O O O O Si Si Si O O Si Si O Si O Si O Si O O O Si O O O Si O Hf Hf O O Hf O Hf Hf O O Hf O O Hf O O O O O Hf Hf Hf O O O O O O Hf O Hf O O O Hf O Hf O Hf Hf Hf O O Hf O O O O O O Hf O O O O O O O O Hf O O O Hf Hf O O Hf Hf O O Ca Ta Ta O O O O O Ta O O O O O O O O Ta O Ca Ta Ta O O O", "tags": "0111001010010010101010111001010000101100101101000110011100100100110111011222112211222222211111112221222212221112211111212111122211211221212221111111111111111111111111111", "positions_angstrom": [[5.513, 0.102, 5.791], [9.72, 0.408, 9.905], [10.438, 6.445, 12.471], [5.825, 7.019, 10.854], [1.048, 9.253, 6.555], [4.401, 6.578, 8.679], [4.318, 3.669, 9.836], [0.268, 1.223, 5.75], [9.01, 3.22, 17.124], [9.171, 1.807, 7.736], [7.974, 6.078, 5.622], [8.614, 1.075, 13.312], [6.774, 4.021, 6.6], [9.333, 6.546, 8.364], [8.186, 10.429, 14.322], [2.059, 8.61, 8.868], [9.525, 8.722, 11.4], [5.366, 3.629, 8.682], [9.298, 6.558, 10.012], [2.837, 3.448, 9.242], [4.979, 7.77, 9.642], [8.251, 4.642, 6.4], [4.751, 2.525, 10.858], [6.843, 4.526, 11.628], [5.073, 5.818, 13.099], [6.03, 10.327, 8.805], [4.247, 4.987, 6.637], [6.265, 0.278, 10.319], [10.263, 1.562, 8.888], [2.318, 8.649, 10.439], [8.074, 7.434, 7.809], [4.642, 2.486, 6.383], [9.298, 1.867, 6.116], [9.106, 3.44, 5.678], [9.908, 0.595, 12.446], [2.879, 0.58, 6.29], [6.077, 0.454, 11.929], [1.429, 5.987, 11.932], [4.71, 0.629, 8.264], [7.489, 8.835, 5.695], [3.908, 3.444, 13.254], [4.408, 0.924, 6.674], [1.964, 7.218, 11.082], [3.83, 2.245, 12.156], [7.22, 0.104, 7.752], [3.735, 4.979, 13.783], [5.75, 8.758, 8.568], [9.016, 5.047, 7.79], [2.831, 7.26, 6.734], [2.288, 2.268, 11.568], [1.402, 9.805, 11.121], [1.318, 0.357, 6.67], [1.547, 7.996, 7.461], [1.676, 3.259, 10.399], [3.642, 5.054, 15.359], [1.296, 4.675, 11.051], [7.268, 7.373, 6.375], [4.265, 6.544, 7.057], [9.027, 5.508, 15.49], [5.257, 3.793, 7.069], [1.049, 0.831, 8.207], [5.635, 5.486, 11.493], [5.643, 7.14, 6.415], [7.098, 10.354, 6.14], [4.601, 0.88, 12.584], [3.945, 8.723, 10.5], [0.276, 7.023, 7.743], [10.283, 10.136, 11.211], [5.444, 9.34, 16.539], [0.281, 2.809, 9.748], [8.124, 0.929, 5.478], [9.2, 7.145, 11.545], [0.931, 0.567, 18.094], [0.468, 1.823, 24.091], [0.468, 7.078, 24.09], [5.721, 2.976, 24.513], [2.194, 10.03, 20.741], [10.227, 2.245, 15.758], [9.222, 8.228, 24.514], [9.219, 9.663, 22.986], [0.348, 10.48, 19.975], [0.922, 4.414, 18.613], [2.213, 8.226, 24.516], [7.468, 7.08, 24.095], [7.468, 0.574, 22.505], [3.967, 0.574, 22.503], [2.218, 4.412, 22.993], [5.718, 8.228, 24.522], [9.218, 5.786, 24.463], [0.443, 2.029, 20.176], [1.764, 8.755, 15.888], [3.88, 10.401, 18.348], [6.198, 7.786, 13.348], [3.532, 6.067, 20.346], [7.559, 9.432, 20.142], [2.35, 5.7, 13.234], [7.472, 3.3, 22.698], [3.968, 5.825, 22.508], [0.471, 5.817, 22.51], [9.396, 9.378, 20.92], [0.47, 3.291, 22.701], [3.968, 7.076, 24.094], [5.715, 0.536, 24.46], [2.217, 9.661, 22.984], [9.29, 4.477, 20.813], [0.468, 8.541, 22.691], [2.221, 5.784, 24.464], [5.72, 4.417, 22.989], [6.626, 1.051, 16.47], [3.994, 0.378, 20.327], [5.714, 9.901, 20.836], [5.718, 9.664, 22.99], [9.222, 4.414, 22.992], [7.801, 1.795, 18.05], [7.151, 9.08, 18.156], [9.025, 5.909, 18.548], [7.644, 9.624, 16.031], [5.635, 4.793, 20.649], [2.216, 2.973, 24.521], [4.238, 8.231, 14.059], [3.968, 3.299, 22.704], [3.878, 2.302, 20.211], [2.263, 4.387, 20.934], [2.496, 4.56, 16.932], [1.286, 3.389, 15.944], [9.217, 0.533, 24.458], [3.969, 8.548, 22.705], [0.468, 0.567, 22.506], [4.658, 7.546, 19.536], [5.886, 1.524, 18.801], [7.467, 5.826, 22.51], [7.01, 7.947, 15.052], [7.594, 5.525, 20.132], [9.218, 2.976, 24.518], [5.716, 5.786, 24.462], [0.195, 8.744, 18.546], [7.468, 1.83, 24.087], [0.39, 6.738, 18.505], [7.467, 8.548, 22.703], [2.217, 0.531, 24.457], [3.967, 1.826, 24.089], [5.049, 3.42, 19.128], [1.794, 6.798, 19.887], [9.482, 8.618, 16.142], [7.765, 4.402, 13.674], [4.749, 0.973, 17.065], [5.608, 7.778, 17.957], [4.04, 7.423, 16.894], [0.673, 0.584, 15.313], [7.936, 6.906, 12.518], [7.335, 7.424, 20.138], [8.576, 0.656, 19.427], [0.352, 9.88, 16.747], [6.551, 6.219, 17.663], [9.116, 0.615, 16.806], [3.703, 0.327, 15.605], [9.096, 2.464, 14.073], [4.268, 5.0, 10.764], [7.28, 1.453, 12.429], [7.138, 3.825, 18.705], [4.082, 2.752, 17.279], [3.675, 8.871, 15.668], [6.331, 9.485, 12.507], [0.118, 6.978, 15.001], [7.94, 4.909, 16.876], [0.56, 3.812, 20.306], [1.292, 6.219, 16.819], [3.719, 4.943, 18.658], [6.754, 4.19, 15.727]]}, "structure_after_r2SCAN": {"cell_angstrom": [10.5, 10.5, 30.0], "elements": "O O O O O O Si O O O O Si O Si O O O O O O Si Si O O O Si O O Si Si O O Si O O O Si Si O O O Si O Si O Si O O O O O Si Si Si O O Si Si O Si O Si O Si O O O Si O O O Si O Hf Hf O O Hf O Hf Hf O O Hf O O Hf O O O O O Hf Hf Hf O O O O O O Hf O Hf O O O Hf O Hf O Hf Hf Hf O O Hf O O O O O O Hf O O O O O O O O Hf O O O Hf Hf O O Hf Hf O O Ca Ta Ta O O O O O Ta O O O O O O O O Ta O Ca Ta Ta O O O", "tags": "0111001010010010101010111001010000101100101101000110011100100100110111011222112211222222211111112221222212221112211111212111122211211221212221111111111111111111111111111", "positions_angstrom": [[5.513, 0.102, 5.791], [9.739, 0.365, 9.866], [10.512, 6.437, 12.453], [5.882, 7.007, 10.813], [1.048, 9.253, 6.555], [4.401, 6.578, 8.679], [4.322, 3.669, 9.838], [0.268, 1.223, 5.75], [9.244, 3.206, 17.032], [9.171, 1.807, 7.736], [7.974, 6.078, 5.622], [8.737, 1.127, 13.252], [6.774, 4.021, 6.6], [9.333, 6.546, 8.364], [8.357, 10.481, 14.272], [2.059, 8.61, 8.868], [9.571, 8.719, 11.402], [5.366, 3.629, 8.682], [9.343, 6.557, 10.0], [2.837, 3.448, 9.242], [5.004, 7.758, 9.638], [8.251, 4.642, 6.4], [4.769, 2.517, 10.838], [6.896, 4.513, 11.589], [5.144, 5.821, 13.061], [6.03, 10.327, 8.805], [4.247, 4.987, 6.637], [6.294, 0.291, 10.304], [10.263, 1.562, 8.888], [2.354, 8.624, 10.431], [8.074, 7.434, 7.809], [4.642, 2.486, 6.383], [9.298, 1.867, 6.116], [9.106, 3.44, 5.678], [10.018, 0.639, 12.375], [2.879, 0.58, 6.29], [6.18, 0.463, 11.92], [1.502, 5.963, 11.932], [4.71, 0.629, 8.264], [7.489, 8.835, 5.695], [3.946, 3.448, 13.225], [4.408, 0.924, 6.674], [2.018, 7.174, 11.04], [3.887, 2.224, 12.157], [7.22, 0.104, 7.752], [3.831, 4.984, 13.761], [5.75, 8.758, 8.568], [9.016, 5.047, 7.79], [2.831, 7.26, 6.734], [2.337, 2.213, 11.564], [1.445, 9.776, 11.115], [1.318, 0.357, 6.67], [1.547, 7.996, 7.461], [1.704, 3.216, 10.42], [3.824, 5.073, 15.333], [1.337, 4.621, 11.104], [7.268, 7.373, 6.375], [4.265, 6.544, 7.057], [9.294, 5.502, 15.42], [5.257, 3.793, 7.069], [1.049, 0.831, 8.207], [5.692, 5.478, 11.471], [5.643, 7.14, 6.415], [7.098, 10.354, 6.14], [4.715, 0.893, 12.59], [3.976, 8.711, 10.499], [0.276, 7.023, 7.743], [10.334, 10.125, 11.178], [5.694, 9.359, 16.458], [0.296, 2.783, 9.775], [8.124, 0.929, 5.478], [9.277, 7.139, 11.535], [1.218, 0.539, 18.035], [0.795, 1.735, 24.014], [0.796, 6.99, 24.012], [6.048, 2.888, 24.436], [2.514, 9.965, 20.657], [10.45, 2.268, 15.643], [9.549, 8.14, 24.437], [9.546, 9.575, 22.908], [0.67, 10.432, 19.926], [1.208, 4.378, 18.58], [2.541, 8.138, 24.438], [7.795, 6.992, 24.017], [7.795, 0.486, 22.428], [4.295, 0.486, 22.426], [2.546, 4.324, 22.916], [6.046, 8.139, 24.445], [9.546, 5.698, 24.386], [0.776, 1.982, 20.118], [1.974, 8.77, 15.815], [4.189, 10.346, 18.29], [6.312, 7.796, 13.32], [3.827, 6.045, 20.298], [7.876, 9.383, 20.071], [2.432, 5.719, 13.238], [7.799, 3.212, 22.621], [4.296, 5.737, 22.43], [0.799, 5.729, 22.433], [9.72, 9.318, 20.838], [0.797, 3.203, 22.623], [4.295, 6.988, 24.017], [6.043, 0.448, 24.382], [2.545, 9.573, 22.907], [9.594, 4.413, 20.739], [0.796, 8.453, 22.614], [2.548, 5.696, 24.387], [6.047, 4.328, 22.911], [6.896, 1.065, 16.423], [4.315, 0.319, 20.272], [6.032, 9.827, 20.762], [6.045, 9.576, 22.913], [9.549, 4.326, 22.915], [8.077, 1.787, 18.012], [7.41, 9.076, 18.086], [9.292, 5.863, 18.469], [7.885, 9.624, 15.978], [5.935, 4.724, 20.598], [2.544, 2.885, 24.444], [4.396, 8.259, 14.002], [4.296, 3.211, 22.626], [4.147, 2.237, 20.139], [2.599, 4.334, 20.861], [2.722, 4.533, 16.93], [1.496, 3.409, 15.882], [9.545, 0.445, 24.381], [4.297, 8.46, 22.628], [0.795, 0.479, 22.429], [4.947, 7.51, 19.476], [6.172, 1.506, 18.754], [7.795, 5.738, 22.433], [7.214, 7.978, 14.959], [7.893, 5.471, 20.089], [9.546, 2.887, 24.441], [6.044, 5.697, 24.385], [0.473, 8.716, 18.451], [7.796, 1.742, 24.01], [0.656, 6.725, 18.486], [7.795, 8.46, 22.626], [2.544, 0.443, 24.379], [4.295, 1.738, 24.012], [5.304, 3.385, 19.082], [2.072, 6.75, 19.856], [9.709, 8.631, 16.069], [7.981, 4.475, 13.593], [5.03, 0.955, 17.015], [5.855, 7.79, 17.88], [4.263, 7.468, 16.84], [0.908, 0.615, 15.232], [8.006, 6.854, 12.469], [7.652, 7.369, 20.053], [8.869, 0.628, 19.354], [0.577, 9.914, 16.678], [6.813, 6.257, 17.516], [9.376, 0.622, 16.74], [3.929, 0.354, 15.563], [9.264, 2.509, 13.984], [4.307, 5.001, 10.759], [7.389, 1.473, 12.377], [7.389, 3.835, 18.606], [4.332, 2.725, 17.236], [3.879, 8.91, 15.623], [6.477, 9.491, 12.468], [0.393, 6.979, 15.005], [8.183, 4.913, 16.798], [0.88, 3.762, 20.282], [1.555, 6.214, 16.812], [4.006, 4.929, 18.606], [6.999, 4.23, 15.616]]}, "run_times": ["melt and quench of 2 cells with the learned potential PET-MAD, 64 runs (169 atoms): 2,121 to 4,996 s each on 4 vCPUs (AMD EPYC, Intel Xeon).", "r²SCAN relaxation, 128 runs (169 atoms): 104 to 1,045 s each on 16 vCPUs (AMD EPYC, Intel Xeon).", "HSE06 single point, 4 runs (169 atoms): 406 to 755 s each on 16 vCPUs (AMD EPYC)."]}